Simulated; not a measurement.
{"formula": "C8H4K2O4", "space_group": "P2_1/c", "property": "spin–orbit splittings at the band edges", "method": {"name": "r²SCAN with spin–orbit coupling", "program": "dft", "known_error": "In our tests on 11 semiconductors with no atom heavier than tellurium, r²SCAN's split-off energies were typically 5% under the measured ones (in Carrier and Wei, arXiv:cond-mat/0403409), while its gaps are usually too narrow, and its spin splittings have had only one test against measurement (Sakano et al., arXiv:1205.3005)."}, "notes": ["The bands, and so the gap, were made self-consistent with spin–orbit coupling, with no atom moved.", "The crystal has an inversion, which with time reversal keeps every level twofold, so no band's spins are split.", "Coordinates of k are in the reciprocal axes of the conventional cell.", "The remaining notes are on the crystal's structure and ground state.", "The gap in r²SCAN+rVV10 is typically 20 to 30% too narrow, by our tests."], "structure": {"cell": {"a": 10.574, "b": 3.841, "c": 11.412, "beta": 114.55}, "sites": [["K", "4e", 0.1095, 0.1858, 0.1617], ["H", "4e", 0.3525, 0.7774, 0.7928], ["H", "4e", 0.4063, 0.1031, 0.6627], ["C", "4e", 0.2173, 0.714, 0.9469], ["C", "4e", 0.3635, 0.5998, 0.9748], ["C", "4e", 0.4174, 0.6543, 0.8835], ["C", "4e", 0.4476, 0.0567, 0.5916], ["O", "4e", 0.1455, 0.6646, 0.3362], ["O", "4e", 0.1745, 0.6813, 0.0344]], "relaxed_in": "r²SCAN+rVV10", "starting_structure": "a measured one from the Crystallography Open Database"}, "values": {"r²SCAN_gap_without_the_coupling_eV": 3.66, "r²SCAN_gap_with_the_coupling_eV": 3.66, "valence_top_at": "near k = (0, 0.17, 0)", "conduction_bottom_at": "Γ", "valence_spin_splitting_meV": 0, "valence_spin_splitting_coefficient_α_eV_Å": 0, "conduction_spin_splitting_meV": 0, "conduction_spin_splitting_coefficient_α_eV_Å": 0}, "ground_state": {"method": "r²SCAN+rVV10", "program": "dft", "energy_above_hull_meV_per_atom": 122, "magnetic_order": "none"}, "notes_on_the_results": {"notes": ["Without the coupling, neither edge is a threefold level that lies clear of the other bands, so no split-off energy is given."]}, "run_times": {"this_property": ["r²SCAN single point (36 atoms, 24 k-points): 13 s on 4 vCPUs (AMD EPYC).", "r²SCAN single point (36 atoms, 100 k-points): 12 s on 16 vCPUs (AMD EPYC).", "r²SCAN single point with band energies, 2 runs (36 atoms, 24 k-points): 9 s (bands at 24 k-points) and 13 s (bands at 71 k-points) on 16 vCPUs (AMD EPYC).", "r²SCAN+SOC single point with band energies (36 atoms, 24 k-points, with a search for the band edges over many further k-points): 23 s on 16 vCPUs (AMD EPYC).", "Together these used 16 vCPU-minutes."]}}